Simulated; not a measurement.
{"formula": "LaInS2", "space_group": "P6_3/mmc", "property": "Bader charges", "method": {"name": "r²SCAN+rVV10, with Bader's analysis of the density", "program": "our DFT code", "known_error": "In our tests on over 100 crystals, our DFT code's and VASP's mean charges of an element differed by 0.01 e in the median, and by about 0.3 e at most, in perchlorates, where our DFT code's match a calculation with all the electrons."}, "notes": ["A Bader charge is not an oxidation state: in a salt it's usually smaller, and in an alloy it also counts how the atoms share the space.", "Our own script averages the atoms' charges, and gives any maximum of the density on a bond between two like atoms of a non-metal or metalloid to those atoms.", "The remaining notes are on the crystal's structure and ground state.", "The gap in r²SCAN+rVV10 is typically 20 to 30% too narrow, by our tests."], "values": {"mean_charges_e": {"La": 1.89, "In": 0.66, "S": -1.28}, "mean_basin_volumes_Å3": {"La": 21.2, "In": 30.4, "S": 31.3}}, "structure": {"cell": {"a": 4.215, "c": 14.838}, "sites": [["La", "2a", 0, 0, 0], ["In", "2c", "1/3", "2/3", 0.25], ["S", "4f", "1/3", "2/3", 0.6051]], "relaxed_in": "r²SCAN+rVV10", "starting_structure": "a calculated one from the Alexandria database"}, "ground_state": {"method": "r²SCAN+rVV10", "program": "our DFT code", "energy_above_hull_meV_per_atom": 150, "magnetic_order": "none"}, "run_times": {"this_property": ["Our DFT code, r²SCAN+rVV10 single point with Bader charges (8 atoms, 243 k-points): 16 s on 4 vCPUs (AMD EPYC)."]}}